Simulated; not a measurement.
{"formula": "C12H10ClN3O4", "space_group": "P-1", "property": "effective masses", "method": {"name": "r²SCAN+rVV10 without spin–orbit coupling or phonons, as the bare bands' conductivity masses, averaged over each edge's carriers at 300 K", "program": "The DFT code and BoltzTraP2 26.3.1"}, "notes": ["A carrier's mass is the harmonic mean over directions.", "The distance to the next band is the least at one k-point, among the states within 0.1 eV of the edge.", "A density-of-states mass gives the effective density of states at 300 K, and can lie under the conductivity mass where a band isn't parabolic.", "Values are capped at 50 mₑ. A heavier mass is only rough, and the interpolation's noise can make it far too light.", "Coordinates of k are in the reciprocal axes of the conventional cell.", "The remaining notes are on the crystal's structure and ground state.", "In a crystal of molecules, the gap in r²SCAN+rVV10 was typically 35 to 45% narrower than by G₀W₀ in our tests."], "structure": {"cell": {"a": 7.382, "b": 7.482, "c": 12.423, "alpha": 81.91, "beta": 87.57, "gamma": 59.63}, "sites": [["C", "2i", 0.086, 0.2224, 0.4662], ["C", "2i", 0.107, 0.209, 0.578], ["C", "2i", 0.1663, 0.1927, 0.0916], ["C", "2i", 0.2042, 0.2202, 0.9815], ["C", "2i", 0.181, 1.0084, 0.1418], ["C", "2i", 0.2261, 0.256, 0.4012], ["C", "2i", 0.2623, 0.2339, 0.6217], ["C", "2i", 0.2716, 0.2439, 0.7408], ["C", "2i", 0.2551, 0.0605, 0.9189], ["C", "2i", 0.2388, 0.8498, 0.0784], ["C", "2i", 0.2754, 0.8716, 0.9686], ["C", "2i", 0.3955, 0.2641, 0.5479], ["H", "2i", -0.0021, 0.8174, 0.3674], ["H", "2i", 0.0362, 0.7922, 0.57], ["H", "2i", 0.1236, 0.3201, 0.1378], ["H", "2i", 0.1931, 0.3647, 0.9445], ["H", "2i", 0.1483, 0.987, 0.2267], ["H", "2i", 0.2168, 0.2704, 0.3132], ["H", "2i", 0.2989, 0.6245, 0.7256], ["H", "2i", 0.2899, 0.9588, 0.7697], ["H", "2i", 0.3161, 0.7452, 0.9223], ["H", "2i", 0.4138, 0.7216, 0.6523], ["O", "2i", 0.2658, 0.3948, 0.7732], ["O", "2i", 0.1977, 0.6416, 0.2219], ["O", "2i", 0.2982, 0.7548, 0.7026], ["O", "2i", 0.3189, 0.5108, 0.0729], ["N", "2i", 0.2791, 0.0793, 0.8062], ["N", "2i", 0.2535, 0.654, 0.1277], ["N", "2i", 0.381, 0.2731, 0.4416], ["Cl", "2i", 0.4007, 0.7139, 0.4044]], "relaxed_in": "r²SCAN+rVV10", "starting_structure": "a measured one from the Crystallography Open Database"}, "values": {"electron_mass_mₑ": 16, "electron_masses_by_direction_mₑ": {"at 11° from b": 8.7, "at 11° from the normal to the bc plane": 15, "normal to the ab plane": "over 50"}, "electron_density_of_states_mass_mₑ": 9.7, "effective_density_of_conduction_states_at_300_K_per_cm3": 7.6e+20, "conduction_bottom_at": "zone-boundary point k = (0.5, 0.5, 0)", "distance_to_the_next_conduction_band_eV": 0.06, "hole_mass_mₑ": 5.8, "hole_masses_by_direction_mₑ": {"along a": 2.1, "at 14° from [01−1]": 25, "at 30° from the normal to the ac plane": "over 50"}, "hole_density_of_states_mass_mₑ": 7.3, "effective_density_of_valence_states_at_300_K_per_cm3": 5e+20, "valence_top_at": "zone-boundary point k = (0.5, 0, 0)", "distance_to_the_next_valence_band_eV": 0.38}, "ground_state": {"method": "r²SCAN+rVV10", "program": "dft", "energy_above_hull_meV_per_atom": 347, "magnetic_order": "none"}, "notes_on_the_results": {"notes": ["Electrons, whose edge lies at the zone-boundary point k = (0.5, 0.5, 0): 8.74 mₑ at 11° from b, 14.8 at 11° from the normal to the bc plane and 2400 normal to the ab plane, with a harmonic mean of 16.4. Their density-of-states mass, with all bands and valleys, is 9.69 mₑ. At the edge's own wavevector, the next band lies 0.32 eV higher. Among the states within 0.1 eV of the edge, that vertical distance falls to about 0.06 eV.", "Holes, whose edge lies at the zone-boundary point k = (0.5, 0, 0): 2.10 mₑ along a, 25.1 at 14° from [01−1] and 200 at 30° from the normal to the ac plane, with a harmonic mean of 5.76. Their density-of-states mass, with all bands and valleys, is 7.33 mₑ. At the edge's own wavevector, the next band lies 0.62 eV lower. Among the states within 0.1 eV of the edge, that vertical distance falls to about 0.38 eV.", "The remaining notes are on the crystal's structure and ground state.", "Its volume ends 8% smaller than in the measured structure from which it began. The calculation leaves out thermal and zero-point expansion."], "on_the_method": {"known_error": "We have no test on crystals of molecules or on bands as narrow as its electrons' and holes', whose masses depend strongly on the functional, and whose real carriers often hop as small polarons."}}, "run_times": {"this_property": ["r²SCAN+rVV10 single point with band energies, 5 runs (60 atoms, 18 k-points): from 20 s (bands at 56 k-points) to 82 s (bands at 320 k-points) on 16 vCPUs, summing to 3.9 min.", "BoltzTraP2, band interpolation and Boltzmann transport (60 atoms, 4 bands, 377 irreducible k-points): 5 s on 4 vCPUs (AMD EPYC).", "Together these used 62 vCPU-minutes."]}}